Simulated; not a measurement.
{"formula": "Sr2Mg2Zn15", "space_group": "R-3m", "property": "orbital make-up of the electronic states", "method": {"name": "r²SCAN, with Löwdin's projections of the states", "program": "our DFT code", "known_error": "In our tests on 61 crystals, our DFT code and VASP agreed within 0.05 eV on a centre and 1 point on a share nine times in ten, but another choice of orbitals often changes a share by 10 to 60% of itself, and typically moves a centre by 0.1 eV, or by 0.3 for an early metal's d and 0.7 for a metal's p."}, "notes": ["Our DFT code projects the states on free atoms' orbitals, made orthogonal by Löwdin's method, and our own script averages over energy, so counts and shares are approximate.", "A shell's centre is the mean energy of the middle 80% of its filled states, over all its element's atoms, and its marks are the means around their 10% and 90% points. Its count includes its share of the bonds, so a formally empty shell has one too.", "In our tests against measurement (in arXiv:1505.05245 and arXiv:2007.11150), r²SCAN put the d states of Zn and Cd 1.6 to 3.2 eV too high.", "Energies are from the Fermi level, and states are counted down to −17 eV. A shell may have gaps between its marks, so its centre is a mean and needn't be a level. Weight in a distant band can pull a mark far out, and the centre too.", "Densities of states are of both spins, and are converged to about 5%, except beside narrow peaks and in dips. Those at the Fermi level are averaged over about 0.1 eV, so beside a steep edge they take in its tail.", "The empty d shell of Sr is projected on for the shares, and not for the counts.", "The d shell of Sr is wide enough to take in part of the neighbours' states, so its weight at the Fermi level can be too high."], "caution": "Some of these results are doubtful; see the notes after them.", "values": {"filled_shells": {"Zn 3d": {"electrons_per_atom": 10.0, "centre_eV": -7.6, "lower_mark_eV": -8.2, "upper_mark_eV": -7.1}}, "states_at_the_fermi_level_per_eV_per_atom": 0.37, "mean_states_per_eV_per_atom_in_ranges_from_the_fermi_level": {"−1.5 to 0 eV": 0.35, "−0.3 to 0 eV": 0.34, "0 to 0.3 eV": 0.28, "0 to 1.5 eV": 0.25}, "shares_at_the_fermi_level_percent": {"Sr 4d": 26, "Zn 3d": 2, "the rest": 72}, "states_at_the_fermi_level_per_eV_per_atom_of_its_element": {"Sr 4d": 0.9, "Zn 3d": 0.008}}, "structure": {"cell": {"a": 9.194, "c": 13.354}, "sites": [["Sr", "6c", 0, 0, 0.3445], ["Mg", "6c", 0, 0, 0.1041], ["Zn", "9d", 0.5, 0, 0.5], ["Zn", "18f", 0.2907, 0, 0], ["Zn", "18h", 0.164, 0.836, 0.4874]], "relaxed_in": "r²SCAN", "starting_structure": "a calculated one from the Alexandria database"}, "ground_state": {"method": "r²SCAN", "program": "our DFT code", "energy_above_hull_meV_per_atom": 36, "magnetic_order": "none"}, "notes_on_the_results": {"notes": ["Within 1.5 eV of the Fermi level the density of states, per eV and atom and averaged over about 0.1 eV, is highest (0.40) at −0.90 eV. Within 1.5 eV of the Fermi level it is lowest (0.21) at +1.05 eV.", "The rest of the states lies in shells that aren't named, such as most elements' outer s, or in no orbital, as between the atoms. At the Fermi level it is so large that the named shells are a poor description. Most metals' empty p shells aren't projected on, so their neighbours' counts and shares take in part of that weight."]}, "run_times": {"this_property": ["Our DFT code, r²SCAN single point with density of states, 2 runs (19 atoms, 5×5×5 k-mesh, 10×10×10 k-mesh for the density of states): 36 to 41 s each on 16 vCPUs (AMD EPYC).", "Of these, the runs added for the analysis of the shells (methods run: r²SCAN) used 9.6 vCPU-minutes.", "Of these, the runs added for the analysis of the Fermi level (methods run: r²SCAN) used 11 vCPU-minutes.", "A calculation may also rest on runs that weren't added for it."]}}